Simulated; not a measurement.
{"formula": "Na2GeS3", "space_group": "P2_1/c", "property": "effective masses", "method": {"name": "r²SCAN without spin–orbit coupling or phonons, as the bare bands' conductivity masses, averaged over each edge's carriers at 300 K", "program": "The DFT code and BoltzTraP2 26.3.1", "known_error": "In our tests against HSE06 with spin–orbit coupling, r²SCAN's mean masses were 8% off for the electrons of 12 semiconductors and 13% off for the holes of nine, which were mostly too light."}, "notes": ["A carrier's mass is the harmonic mean over directions.", "The distance to the next band is the least at one k-point, among the states within 0.1 eV of the edge.", "The remaining notes are on the crystal's structure and ground state.", "The gap in r²SCAN is typically 20 to 30% too narrow, by our tests."], "caution": "The crystal's structure or ground state is in some doubt; see the notes after the results.", "structure": {"cell": {"a": 6.878, "b": 15.345, "c": 5.821, "beta": 113.61}, "sites": [["Na", "4e", 0.0499, 0.1671, 0.0155], ["Na", "4e", 0.2804, 0.5312, 0.1645], ["Ge", "4e", 0.4503, 0.1708, 0.6468], ["S", "4e", 0.115, 0.1435, 0.5485], ["S", "4e", 0.326, 0.5671, 0.6717], ["S", "4e", 0.4805, 0.6925, 0.1996]], "relaxed_in": "r²SCAN", "starting_structure": "a calculated one from the Materials Project"}, "values": {"electron_mass_mₑ": 0.65, "electron_masses_by_direction_mₑ": {"at 4° from the normal to the bc plane": 0.6, "along b": 0.62, "at 4° from c": 0.76}, "electron_density_of_states_mass_mₑ": 0.6, "effective_density_of_conduction_states_at_300_K_per_cm3": 1.2e+19, "conduction_bottom_at": "Γ", "distance_to_the_next_conduction_band_eV": 0.25, "hole_mass_mₑ": 1.0, "hole_masses_by_direction_mₑ": {"along c": 0.48, "along b": 1.5, "normal to the bc plane": 4.4}, "hole_density_of_states_mass_mₑ": 1.3, "effective_density_of_valence_states_at_300_K_per_cm3": 3.8e+19, "valence_top_at": "Γ", "distance_to_the_next_valence_band_eV": 0.05}, "ground_state": {"method": "r²SCAN", "program": "dft", "energy_above_hull_meV_per_atom": 0, "magnetic_order": "none"}, "notes_on_the_results": {"notes": ["The remaining notes are on the crystal's structure and ground state.", "Learned potentials relaxed some other structures of this formula and put them higher, and DFT didn't calculate them, so one may still be lower."]}, "run_times": {"this_property": ["r²SCAN single point with band energies, 6 runs (24 atoms, 20 k-points): from 12 s (bands at 39 k-points) to 47 s (bands at 320 k-points) on 16 vCPUs (AMD EPYC), summing to 3.4 min.", "BoltzTraP2, band interpolation and Boltzmann transport (24 atoms, 10 bands, 671 irreducible k-points): 11 s on 4 vCPUs (AMD EPYC).", "Together these used 55 vCPU-minutes."]}}